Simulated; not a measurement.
{"conductor": "Zr (hcp)", "boundary": "(32-52) twin boundary", "disorientation_deg": 31, "series": ["The resistance of grain boundaries in Zr (hcp): twins by 180° about the boundary's normal", "The resistance of the (32-52) twin boundary in hcp conductors"], "method": "Landauer transmission at zero bias between two semi-infinite perfect crystals, from plane-wave PAW DFT in our DFT code, in r²SCAN, PBEsol and LAK (the meta-GGA of Lebeda, Aschebrock and Kümmel), all on one structure. The junction's potential comes from a slab of 178 atoms, with about 15 Å or more of each crystal, k-points that span 38 Å or more, a Gaussian smearing of 0.1 eV and no search for lower electronic states. Each crystal's potential comes from a bulk run of its own. The plane waves fade out smoothly around 300 eV in r²SCAN, 300 eV in PBEsol and 570 eV in LAK. The conductance per area, G, is averaged over the electrons' energies at 300 K, with the atoms at rest, and is summed over 595 inequivalent k-points in r²SCAN, which the program refined. With G₁ and G₂ the perfect crystals' ballistic conductances, the specific resistance is 1/G − (1/G₁ + 1/G₂)/2, a formula that takes the arriving electrons' directions to be randomised. 1 fΩ m² is 10⁻¹⁵ Ω m². In r²SCAN, PBEsol and LAK we left out the program's second self-consistent run, at 300 K and on refined k-points.", "structure_found_by": "The clean boundary is flat, ordered and at 0 K. 13,300 trials on interatomic potentials, ranked by the learned potential PET-MAD, proposed its forms. r²SCAN relaxed the best in a periodic bicrystal, whose boundaries are about 14 Å apart, and this is the lowest that ended soundly, or the simplest that ties with it. It was then set between two perfect crystals at r²SCAN's lattice, which were held at the offset of that bicrystal's grains, and r²SCAN relaxed the 26 Å between them again, in a slab with about 7 Å or more of each.", "tests": "On 15 ordered grain boundaries in 11 conductors, 25 Å of each crystal in the slab changed the resistance by at most 0.5%. Relaxing a region about 10 Å thicker around each of those boundaries changed its resistance by at most 2%. As a second code, SIESTA with TBtrans repeated 200 of our smaller ordered boundaries in PBEsol, on the same structures and by the same formula. Of those, 95 had a guest, and 183 were drawn at random. It gave no result on 2 more. Our DFT code's whole resistance differed from SIESTA's by a median 1.3%, and by at most 20%.", "lab_check": "This method missed its lab check. As a share of what measured polycrystals show for each boundary crossed, which is itself uncertain by up to twofold, the median resistance of clean coincidence boundaries was about 90% in Al, 20% in Cu and 20% in Ni. Against less certain measurements it was about 50% in Au and 80% in Mo. Aluminium's coherent twin resisted 9 times as much as in its one measurement, in each of two programs. Earlier studies by this method missed too, as real boundaries in bulk metals resisted more than the calculated ones.", "doubts": ["Some of these results are doubtful; see the notes after them."], "results": {"r²SCAN": {"specific_resistance_fOhm_m2": 2.24, "conductance_per_fOhm_m2": 0.2338, "perfect_crystal's_ballistic_conductance_per_fOhm_m2": 0.492, "percent_of_channels_reflected": 52.4, "program's_estimate_of_the_k_sum's_error_in_the_conductance_percent": 0.6}, "PBEsol": {"specific_resistance_fOhm_m2": 2.18, "conductance_per_fOhm_m2": 0.244, "perfect_crystal's_ballistic_conductance_per_fOhm_m2": 0.522, "percent_of_channels_reflected": 53.3, "program's_estimate_of_the_k_sum's_error_in_the_conductance_percent": 0.7}, "LAK": {"specific_resistance_fOhm_m2": 2.34, "conductance_per_fOhm_m2": 0.2259, "perfect_crystal's_ballistic_conductance_per_fOhm_m2": 0.479, "percent_of_channels_reflected": 52.8, "program's_estimate_of_the_k_sum's_error_in_the_conductance_percent": 0.7}}, "range_across_methods_as_percent_of_their_mean": 6.8, "resistivity_that_one_such_boundary_across_a_line_every_10_nm_would_add_uOhm_cm": {"r²SCAN": 22.4, "PBEsol": 21.8, "LAK": 23.4}, "copper_calculated_likewise": {"boundary": "Σ5 (210)[001] symmetric tilt boundary", "specific_resistance_fOhm_m2": {"r²SCAN": 0.142, "PBEsol": 0.14, "LAK": 0.146}, "this_boundary's_over_that": {"r²SCAN": 16, "PBEsol": 16, "LAK": 16}}, "the_boundary": {"about": "In r²SCAN, for the clean boundary in the periodic bicrystal. A bond joins atoms within 3.9 Å. An atom is disturbed if its neighbours lie, as a root mean square, over a tenth of the shortest bond from their places in either grain. The grains are distorted even in their middles, so the bicrystal's two boundaries interact. ", "lattice_constants_A": [3.245, 3.245, 5.154], "energy_J_m2": 0.621, "excess_volume_A3_per_A2": 0.04, "repeat's_area_A2": 75.2, "the_boundary's_plane_is": "a glide plane", "disturbed_atoms_per_nm2": 26.6, "net_bonds_missing_per_nm2": 0.0, "shortest_distances_A": {"bicrystal": {"Zr–Zr": 2.67}, "bulk": {"Zr–Zr": 3.19}}}, "its_electrons": {"method": "r²SCAN", "percent_reflected_at_0.15_eV_below_the_Fermi_level_at_it_and_0.15_eV_above": [52, 52, 57]}, "structure": {"repeat_in_the_plane_A": [[6.0905, 0.0, 0.0], [0.8255, 12.3389, 0.0]], "lower_crystal": {"fills_the_heights_below_A": 0.956, "vectors_A": [[6.0905, 0.0, 0.0], [0.8255, 12.3389, 0.0], [-2.5935, -4.9471, 0.6255]], "atoms_A": [["Zr", 5.207, 3.909, 6.793], ["Zr", 6.523, 1.038, 6.376]]}, "atoms_between_A": [["Zr", 1.702, 11.427, 1.142], ["Zr", 0.425, 3.602, 1.375], ["Zr", 5.206, 6.469, 1.783], ["Zr", 4.74, 10.987, 1.983], ["Zr", 2.598, 1.54, 2.416], ["Zr", 2.163, 6.034, 2.643], ["Zr", 0.842, 8.916, 3.015], ["Zr", 5.637, 1.095, 3.245], ["Zr", 4.343, 3.966, 3.689], ["Zr", 3.894, 8.465, 3.883], ["Zr", 2.566, 11.368, 4.252], ["Zr", 1.294, 3.544, 4.546], ["Zr", 6.084, 6.395, 4.913], ["Zr", 5.614, 10.92, 5.099], ["Zr", 3.467, 1.473, 5.548], ["Zr", 3.045, 5.968, 5.828], ["Zr", 1.711, 8.843, 6.104], ["Zr", 0.41, 1.05, 6.365], ["Zr", 5.196, 3.907, 6.865], ["Zr", 4.797, 8.394, 7.002], ["Zr", 3.391, 11.312, 7.322], ["Zr", 2.159, 3.461, 7.707], ["Zr", 0.818, 6.271, 8.067], ["Zr", 6.437, 10.846, 8.181], ["Zr", 4.336, 1.37, 8.689], ["Zr", 2.59, 8.846, 9.066], ["Zr", 3.872, 5.908, 9.044], ["Zr", 1.295, 0.967, 9.493], ["Zr", 6.023, 3.77, 9.995], ["Zr", 5.809, 8.238, 10.198], ["Zr", 4.229, 11.214, 10.417], ["Zr", 2.971, 3.307, 10.873], ["Zr", 1.166, 10.826, 11.2], ["Zr", 1.71, 5.972, 11.419], ["Zr", 5.222, 1.332, 11.808], ["Zr", 3.289, 8.667, 11.854], ["Zr", 4.745, 5.692, 12.199], ["Zr", 2.286, 0.886, 12.756], ["Zr", 6.555, 7.875, 13.218], ["Zr", 5.111, 10.665, 13.405], ["Zr", 0.683, 3.461, 13.466], ["Zr", 3.728, 3.461, 14.125], ["Zr", 2.066, 10.665, 14.185], ["Zr", 3.51, 7.875, 14.372], ["Zr", 5.331, 0.886, 14.834], ["Zr", 1.7, 5.692, 15.392], ["Zr", 6.334, 8.667, 15.737], ["Zr", 2.177, 1.332, 15.782], ["Zr", 4.756, 5.972, 16.171], ["Zr", 4.211, 10.826, 16.391], ["Zr", 6.016, 3.307, 16.717], ["Zr", 1.184, 11.214, 17.173], ["Zr", 2.763, 8.238, 17.393], ["Zr", 2.978, 3.77, 17.596], ["Zr", 4.34, 0.967, 18.097], ["Zr", 0.827, 5.908, 18.546], ["Zr", 5.636, 8.846, 18.525], ["Zr", 1.291, 1.37, 18.901], ["Zr", 3.392, 10.846, 19.409], ["Zr", 3.863, 6.271, 19.523], ["Zr", 5.204, 3.461, 19.883], ["Zr", 6.437, 11.312, 20.268], ["Zr", 1.752, 8.394, 20.588], ["Zr", 2.15, 3.907, 20.725], ["Zr", 3.455, 1.05, 21.226], ["Zr", 4.757, 8.843, 21.486], ["Zr", 6.091, 5.968, 21.762], ["Zr", 0.421, 1.473, 22.042], ["Zr", 2.568, 10.92, 22.491], ["Zr", 3.039, 6.395, 22.678], ["Zr", 4.339, 3.544, 23.044], ["Zr", 5.611, 11.368, 23.338], ["Zr", 0.849, 8.465, 23.708], ["Zr", 1.298, 3.966, 23.901], ["Zr", 2.592, 1.095, 24.346], ["Zr", 3.887, 8.916, 24.575], ["Zr", 5.208, 6.034, 24.948], ["Zr", 5.643, 1.54, 25.175], ["Zr", 1.695, 10.987, 25.608], ["Zr", 2.16, 6.469, 25.808], ["Zr", 3.47, 3.602, 26.216], ["Zr", 4.747, 11.427, 26.448]], "upper_crystal": {"fills_the_heights_above_A": 26.635, "vectors_A": [[-6.0905, 0.0, 0.0], [-0.8255, -12.3389, 0.0], [2.5935, 4.9471, 0.6255]], "atoms_A": [["Zr", 1.71, 8.43, 20.588], ["Zr", 0.393, 11.301, 20.172]]}}, "notes_on_the_results": {"doubts": ["Its disturbed atoms lie in separate layers, or spread over more than 9 Å, so it may include a fault beside the named boundary, and its values are those of the whole.", "Few or none of the search's random starts led straight to this form, so a lower one may well exist.", "A lower candidate was set aside, since its grains had distorted to their middles or its relaxation hadn't ended.", "The bicrystal in which it was searched was distorted even in its grains' middles, so thicker grains may have another form."]}, "run_times": ["r²SCAN relaxation between two leads, in our DFT code (126 atoms): 450 s on 32 vCPUs (AMD EPYC 9755).", "r²SCAN transmission in our DFT code (178 atoms): 230 s on one H100.", "PBEsol transmission in our DFT code (178 atoms): 193 s on one H100.", "LAK transmission in our DFT code (178 atoms): 458 s on one H100."]}